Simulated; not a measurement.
{"formula": "MnInO3", "space_group": "P6_3cm", "property": "band gap", "method": {"name": "HSE06, without phonons or spin–orbit coupling", "program": "dft", "known_error": "In our tests on 44 magnetic insulators of 3d metals, HSE06 missed the measured gap, mostly an edge of absorption, by 0.7 eV on average, and was usually too wide."}, "notes": ["HSE06 with spin–orbit coupling isn't set up here for magnets.", "Spin–orbit coupling, which is left out, may change this gap.", "The remaining notes are on the crystal's structure and ground state.", "r²SCAN+U can choose the wrong magnetic order, or give one to a crystal that really has none."], "values": {"band_gap_eV": 2.47, "gap_type": "direct", "valence_top_at": "Γ", "conduction_bottom_at": "Γ", "least_direct_gap_eV": 2.47, "band_gap_with_spin_orbit_eV": null, "sizes_of_the_largest_moments_within_atomic_spheres_μB": {"Mn": 3.27}}, "measured": ["Measured: ordered moment 3.25 μB (hexagonal manganite, for Mn, 1.5 K, neutron powder diffraction)."], "structure": {"cell": {"a": 5.912, "c": 11.477}, "sites": [["Mn", "6c", 0.3347, 0, 0], ["In", "2a", 0, 0, 0.228], ["In", "4b", "1/3", "2/3", 0.2634], ["O", "2a", 0, 0, 0.026], ["O", "4b", "1/3", "2/3", 0.4831], ["O", "6c", 0.3097, 0, 0.8348], ["O", "6c", 0.3591, 0, 0.1646]], "relaxed_in": "r²SCAN+U (U = 1.7 eV on Mn)", "starting_structure": "a calculated one from the Materials Project"}, "ground_state": {"method": "r²SCAN+U", "program": "dft", "energy_above_hull_meV_per_atom": 0, "band_gap_eV": 1.18, "magnetic_order": "ferrimagnetic"}, "notes_on_the_results": {"notes": ["Both edges belong to the majority spin.", "The valence bands are as high at M, to within 0.01 eV.", "The remaining notes are on the crystal's structure and ground state.", "The crystal's relaxation began in space group P-3c1 with 30 atoms in the primitive cell, and didn't keep that symmetry."]}, "run_times": {"this_property": ["HSE06 single point with band energies (30 atoms, 24 k-points, bands at 3 k-points, spin-polarised): 2.3 min on 16 vCPUs (AMD EPYC)."]}}